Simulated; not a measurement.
{"formula": "SnGeSe3", "space_group": "P-31m", "property": "one free layer's structure and bands, and the energy to peel it off the crystal", "method": {"name": "r²SCAN+rVV10", "program": "dft", "known_error": "In our tests its exfoliation energies lay within the wide scatter of measurements for three crystals and 35% under the one measurement for a fourth, and of gapless layers only graphene has been compared, whose work function it put 0.3 eV too low."}, "notes": ["The layer's values leave out spin–orbit coupling.", "The shortest contact between the crystal's layers is Se–Se.", "The layer was relaxed with about 14 Å of vacuum between its images, keeping its symmetry, and wasn't tested for distortions or unstable vibrations. Its cell is converged to about 0.3% by its stress, with any steps made between relaxations in fixed cells.", "The space group and the ground state are the bulk crystal's, as are the sizes of the errors in the later notes, though their warnings about the method hold for the layer too."], "caution": "Some of these results are doubtful; see the notes after them.", "values": {"exfoliation_energy_meV_per_Å2": 19.8, "exfoliation_energy_meV_per_atom": 76, "exfoliation_energy_from_a_better_stacking_meV_per_Å2": 20.3, "layer_band_gap_eV": 0.0, "layer_work_function_eV": 5.17, "layer_magnetic_order": "none", "layer_thickness_between_outermost_nuclei_Å": 3.74, "layer_strain_when_freed_percent": -0.3, "layer_spacing_in_the_crystal_Å": 6.75, "shortest_contact_between_layers_Å": 3.7}, "structure": {"free_layer": {"layer_group_in_its_standard_setting": "p-31m", "cell": {"a": 6.646, "b": 6.646, "gamma": 120.0}, "columns": ["element", "x", "y", "height_Å"], "atoms": [["Sn", 0.3333, 0.6667, 0.0], ["Sn", 0.6667, 0.3333, 0.0], ["Ge", 0.0, 0.0, -1.196], ["Ge", 0.0, 0.0, 1.196], ["Se", 0.0, 0.3395, -1.872], ["Se", 0.3395, 0.0, -1.872], ["Se", 0.6605, 0.6605, -1.872], ["Se", 0.0, 0.6605, 1.872], ["Se", 0.3395, 0.3395, 1.872], ["Se", 0.6605, 0.0, 1.872]], "relaxed_in": "r²SCAN+rVV10"}, "bulk_crystal": {"cell": {"a": 6.667, "c": 6.753}, "sites": [["Sn", "2c", "1/3", "2/3", 0], ["Ge", "2e", 0, 0, 0.1772], ["Se", "6k", 0.3392, 0, 0.2771]], "relaxed_in": "r²SCAN+rVV10", "starting_structure": "a calculated one from the Alexandria database"}}, "ground_state": {"method": "r²SCAN+rVV10", "program": "dft", "energy_above_hull_meV_per_atom": 28, "magnetic_order": "none"}, "notes_on_the_results": {"notes": ["By an estimate from runs of rigid layers, the crystal would gain 0.5 meV/Å² by sliding its layers to another stacking.", "The remaining notes are on the crystal's structure and ground state.", "Another structure of this formula, one built by analogy with a form of SnGeS₃, in space group P2_1/c, lies 21 meV per atom below the crystal."]}, "run_times": {"this_property": ["r²SCAN+rVV10 single point, 5 runs (10 atoms, 810 k-points): 13 to 37 s each on 16 vCPUs (AMD EPYC), summing to 1.9 min.", "r²SCAN+rVV10 single point, 2 runs (10 atoms, 81 k-points, cell with vacuum): 11 to 16 s each on 4 vCPUs (AMD EPYC).", "r²SCAN+rVV10 relaxation in a fixed cell, 3 runs (10 atoms, 81 k-points, cell with vacuum): from 8 s (4 steps) to 12 s (5 steps) on 16 vCPUs (AMD EPYC), summing to 28 s.", "r²SCAN+rVV10 single point with band energies (10 atoms, 81 k-points, bands at 54 k-points, cell with vacuum): 12 s on 16 vCPUs (AMD EPYC).", "Together these used 43 vCPU-minutes."]}}